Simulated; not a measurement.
{"formula": "Ti6Ga2C", "space_group": "P-62m", "property": "magnetic ground state among collinear orders", "method": {"name": "r²SCAN", "program": "dft", "known_error": "On metals with no moment on V to Ni or in an f shell in our tests, it told rightly whether a magnet has a net moment or is an antiferromagnet in 4 of 7, gave moments to 7 of 18 that have no magnetic order, and made weak magnets' moments several times too large. Its competing phases and elements may have used any of our builds. Put on one zero, their energies agreed within 0.13 meV per atom in nine of ten, but about one magnetic run in fifty ended in another state."}, "notes": ["The moments are spins alone, and a site's is that within a sphere whose radius is about 0.4 of its atom's shortest bond.", "A label such as Ti2 counts that element's sites, in the structure's order."], "caution": "Some of these results are doubtful; see the notes after them.", "values": {"magnetic_order": "antiferromagnetic", "kind_of_order_is_decided_in_this_method": false, "net_moment_μB_per_formula_unit": 0.0, "site_moments_μB": {"Ti2": [0.53, -0.53, 0.28, -0.28]}, "list_of_orders": [{"order": "the ground state's order (spins opposed in all of the Ti2–Ti2 pairs at 3.18 Å and 2/3 at 3.71 Å)", "energy_meV_per_magnetic_atom": -1.3}, {"order": "spins opposed in all of the Ti2–Ti2 pairs at 3.18 Å and all at 3.71 Å (0.4 μB on only 2/3 of the Ti)", "energy_meV_per_magnetic_atom": -1.1}, {"order": "no moments", "energy_meV_per_magnetic_atom": 0}]}, "structure": {"cell": {"a": 6.937, "c": 3.188}, "sites": [["Ti", "3f", 0.2319, 0, 0], ["Ti", "3g", 0.6109, 0, 0.5], ["Ga", "2c", "1/3", "2/3", 0], ["C", "1b", 0, 0, 0.5]], "relaxed_in": "r²SCAN", "starting_structure": "a calculated one from the Alexandria database"}, "ground_state": {"method": "r²SCAN", "program": "dft", "energy_above_hull_meV_per_atom": 79}, "notes_on_the_results": {"notes": ["By their coarse meshes of k-points, the list's energies can be several meV off.", "The magnetic order is undecided, since the lowest states are too close to rank with confidence. The values are for one of them. Spins are opposed in all of the Ti2–Ti2 pairs at 3.19 Å and in 2/3 at 3.72 Å. Only some starts reach its moments, and DFT often gives such a metal moments that the real one lacks, so this one's may not be real.", "This is the lowest state found from nine collinear starts. The list's distances and energies, per magnetic atom, are from rougher runs with fewer k-points, on the structure relaxed from parallel spins. With the two compared states relaxed and with the full k-points, this state lies 3.2 meV per magnetic atom below the state without moments. The atoms that count as magnetic here are half of the Ti."]}}